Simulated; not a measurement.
{"fragment": "Al(CH3)2Cl", "formula": "AlC2H6Cl", "covered_by": "Cl*, 12 in the cell, or 8.8 a nm²", "face": "γ-TiAl(110)", "about": "Part of a network of reactions for the thermal atomic layer deposition of TiAl on itself. The slab was cut from the crystal at rev-vdW-DF2's lattice (a = 2.808, c = 4.064 Å), and is 8.4 Å thick, with its lowest 57% of atoms held and Al outermost. Its indices are those of the usual four-atom cell, whose a is √2 times that one. In rev-vdW-DF2 it had the lowest surface energy, by only 1 to 3%, of 8 endings of 5 low-index faces that aren't polar, each in its smallest cell, at chemical potentials midway between those of the film's equilibria with its two neighbouring solids. In rev-vdW-DF2's tests of this slab with Cl, CO and an adatom, a finer k-mesh than the energies' moved an energy of adsorption by up to 0.02 eV (1.3%), a wider cell (where the site was the same) by 0.02 eV (1.4%), and more held layers by 0.09 eV (6.0%), where the percentages are of those energies' mean size. The film is taken to be this form of the crystal, though it may grow in another, or be amorphous. The clean slab has no moment in rev-vdW-DF2, but r²SCAN+rVV10 has a magnetic state that is 5 meV an atom lower, which isn't used.", "method": "Plane-wave PAW DFT in our DFT code. rev-vdW-DF2 made the structures and vibrations, from starts that learned potentials proposed, and r²SCAN+rVV10, optB88-vdW and RPBE are single points on those structures. optB88-vdW is close kin to rev-vdW-DF2, so their agreement shows little. RPBE has no dispersion, so it binds large fragments too weakly, to the slab and to each other. A star marks what is adsorbed. Energies are electronic, with no zero-point energy unless they say so. PET-MAD ran with D3 dispersion. The slab is Al48Ti36, with its lowest 48 atoms held, in a cell of 1.37 nm² by 30 Å, with a dipole correction. Its k-mesh is 2×2 shifted for structures and 3×3 for energies, which are extrapolated from a Gaussian smearing of 0.2 eV. Each energy had a search for lower electronic states. rev-vdW-DF2's also tested for a magnet, and the other methods have spin only where it found one. In a bond or a structure the slab's atoms are marked (s) and the layer's (l), and z is from the slab's highest atom under the layer alone. Atoms count as bonded within 1.22 times the sum of their covalent radii plus 0.1 Å, and hollows of different stacking aren't told apart. Wavenumbers are with the slab held still, so by the reduced mass the stretch of a bond to one of its atoms is too low, by up to about half where that atom is much the lighter. The layer is held still too, so the stretch of a heavy atom's bond to one of its light atoms can be several times too low. The layer's copies are spectators, and whatever the equation names is added to them. Every structure has that same count, which stay whole on the slab but are arranged anew, and its energy is taken against the layer alone, as its own search arranged it, which needn't be the lowest way. What is added can squeeze the spectators into the rest of a small cell, which can cost more than on a wide face at this coverage. Only a metal atom that is added, bare or in a complex, may bond to spectators, and not if one of its ligands is their like. Any other bond to one counts as another species, and so as another step. Whether such a layer would form, or last at a process's temperature, isn't tested here.", "the_layer_alone_in_rev-vdW-DF2": {"copies_by_their_bonds": {"Cl to 2 Al": 4, "Cl to 1 Al": 4, "Cl to 1 Al and 2 Ti": 2, "Cl to 2 Al and 2 Ti": 2}, "it_rebuilds_the_face": "It moves atoms of the slab by up to about 1.4 Å."}, "known_errors": ["Against 9 binding energies of H, O and small molecules on Ru, Rh and Ir, derived from measurements, the mean absolute error was 0.33 eV (29% of the mean size) in rev-vdW-DF2, 0.49 (43%) in r²SCAN+rVV10, 0.33 (29%) in optB88-vdW and 0.29 (25%) in RPBE. In rev-vdW-DF2, all of them were too strong. RPBE's error is mostly that of NH₃ and two alkanes, which it binds too weakly or not at all. In rev-vdW-DF2, 7 differences between them of over 0.2 eV (0.61 on average) were 25% off, and 100% had the right sign. So rev-vdW-DF2 missed our pass mark (0.2 eV and 25%, with differences under 50% off and 85% right in sign). Trends between faces are barely tested. No measured case had a halogen, a precursor or a large ligand, or was on Mo or a compound.", "In all 26 whole reactions that were checked against tabulated enthalpies (of metal halides, carbonyls and RuO₄), all four methods put the way from the gaseous precursor to the film too far uphill, by a mean 1.6 to 1.9 eV a molecule (47% to 57% of the mean size). Their spread doesn't show this error, and how it's shared among the steps is unknown.", "That check is of clean faces. Among spectators only two values were checked, water's binding among O on Ru and CO's barrier to burning among O on Rh (with 0.44 of a layer, against the measured 0.5), and the mean absolute error was 0.18 eV (20% of the mean size) in rev-vdW-DF2, 0.33 (37%) in r²SCAN+rVV10, 0.18 (21%) in optB88-vdW and 0.27 (30%) in RPBE. These are too few for a pass.", "A lower arrangement may exist. A fragment that is no step's reactant has seldom had such a start.", "Of 161 random states and tops on covered faces, a search twice as long from another seed found one lower by over 0.1 eV for 29 (18%), by 1.12 eV at most, and only a higher one for 25. It found one for 1 of the 2 that had none.", "In 14 random cases with no spin in the narrower cells, VASP's r²SCAN+rVV10 gave the saddles' heights over their two ends within 0.008 eV of this program's on average (1.0% of their mean size), and 0.04 eV at worst."], "search": "The learned potential PET-MAD relaxed 56 starts, and then 48 changes to the lowest. The starts brought the free molecule down onto the layer or into a hole in it, or took its poses from the clean face, so a lower form may lie behind a barrier. Some were set aside, as it bonded to a spectator (29 starts); one of the slab's atoms left its site (10 starts). Another learned potential relaxed the lowest again. DFT relaxed 7 of the proposed structures.", "reaction": "Al(CH3)2Cl(g) → Al(CH3)2Cl*", "its_energy_eV": {"covered": {"rev-vdW-DF2": -0.37, "r²SCAN+rVV10": -0.39, "optB88-vdW": -0.5, "RPBE": 0.21, "range": "0.71 eV, 193% of their mean size (0.13 eV without RPBE)", "signs": "differ, but only by RPBE's"}, "clean": {"rev-vdW-DF2": -1.3, "r²SCAN+rVV10": -1.48, "optB88-vdW": -1.29, "RPBE": -0.5}}, "rise_from_the_clean_face_eV": {"rev-vdW-DF2": 0.94, "r²SCAN+rVV10": 1.1, "optB88-vdW": 0.78, "RPBE": 0.71, "range": "0.39 eV, 44% of their mean size (0.32 eV without RPBE)", "signs": "agree"}, "entrance": "PET-MAD pressed the molecule through the layer onto the slab and lifted it off in several ways, and DFT relaxed only the highest point of the lowest one or two, with the height of its centre held and springs that keep its bonds from stretching far, which can raise it. A point whose layer then moved by over 0.8 Å is passed over, so the easiest way in may be lower. It lay 4.3 Å from the slab, and at 1.03 eV against the free molecule in rev-vdW-DF2. It was still 1.4 Å above the layer there, so that energy probably comes from bending the molecule or rearranging the layer, which weren't told apart. It may be a real cost of getting ready to bind, or may be the search's. The layer moved by up to 0.6 Å in that relaxation, so a point further in may lie higher.", "in_rev-vdW-DF2": {"bonded": "it lies clear of the slab", "bonded_on_the_clean_face": "Al to 4 Al and 1 Ti; C to 1 Al; Cl to 1 Al", "bonds_to_the_slab_Å": "none, and the nearest contact is 4.31 Å", "own_bonds_Å": {"Al1–C2": 1.95, "Al1–C6": 1.95, "Al1–Cl10": 2.14}, "bader_charge_e": 0.01, "bader_charges_e": {"Al1": 2.27, "C2": -0.73, "C6": -0.73, "Cl10": -0.82}, "work_function_eV": {"the_layer_alone": 5.52, "with_it": 5.63}, "wavenumbers_cm-1": "15 28 33 47 65 83 108 115 159 167 173 424 572 587 616 670 703 727 1187 1188 1395 1397 1401 1406 2930 2932 2995 2996 3017 3023", "to_the_nearest_spectators_Å": ["Al1–Cl(l) 2.94", "H8–Cl(l) 3.11", "H9–Cl(l) 3.45"], "structure_Å": "Al1 0.00 0.00 4.40; C2 0.20 1.94 4.32; H3 0.48 2.32 5.32; H4 -0.74 2.44 4.03; H5 0.99 2.26 3.63; C6 -1.62 -0.95 4.93; H7 -1.72 -0.95 6.03; H8 -1.61 -2.00 4.60; H9 -2.53 -0.47 4.53; Cl10 1.80 -1.15 4.25; Cl(l) -0.59 -0.49 1.56; Cl(l) -3.06 -3.28 2.17; Cl(l) -3.60 1.07 1.63"}, "notes": ["Al(CH3)2Cl* is bound differently on the clean face (Al to 4 Al and 1 Ti; C to 1 Al; Cl to 1 Al), so the two faces' values are of unlike states."], "doubts": ["Some of these results are doubtful; see the notes after them."], "notes_on_the_results": {"doubts": ["Al(CH3)2Cl*, with the layer, moves an atom of the slab by about 1.94 Å, so it doesn't simply lie on the face as that was cut.", "In rev-vdW-DF2 4 of 7 starts of Al(CH3)2Cl* didn't stay as they were. The lowest of those bonded to a spectator, or changed or pushed off one, 0.15 eV above the given state.", "The layer itself may not last. In rev-vdW-DF2 a structure of it in which one of the slab's atoms left its site lay 0.17 eV lower, and was set aside."]}, "run_times": ["a search for a fragment's layers with the learned potential PET-MAD (108 atoms): 5,760 s on 16 vCPUs (AMD EPYC).", "anneals by molecular dynamics, and relaxations with a learned potential, and not DFT (96 atoms): 136 s on one shared H100.", "relaxations with a learned potential, and not DFT, 2 runs (96 to 106 atoms): 1 to 2 s each on one shared H100.", "rev-vdW-DF2 relaxation of a slab in our DFT code, 12 runs (96 to 106 atoms): 104 to 1,005 s each on 16 vCPUs (AMD EPYC, Intel Xeon).", "rev-vdW-DF2 single point on a slab in our DFT code, with a search for lower electronic states, 7 runs (96 to 106 atoms): 26 to 1,032 s each on 16 vCPUs (AMD EPYC, Intel Xeon).", "a search for a fragment's poses with the learned potential PET-MAD (94 atoms): 450 s on 16 vCPUs (AMD EPYC).", "a search for a fragment's poses among spectators with the learned potential PET-MAD, 2 runs (106 atoms): 1,418 to 1,560 s each on 16 vCPUs (AMD EPYC, Intel Xeon).", "r²SCAN+rVV10 single point on a slab in our DFT code, with a search for lower electronic states, 4 runs (96 to 106 atoms): 157 to 347 s each on 16 vCPUs (AMD EPYC).", "optB88-vdW single point on a slab in our DFT code, with a search for lower electronic states, 4 runs (96 to 106 atoms): 54 to 106 s each on 16 vCPUs (AMD EPYC).", "RPBE single point on a slab in our DFT code, with a search for lower electronic states, 4 runs (96 to 106 atoms): 52 to 190 s each on 16 vCPUs (AMD EPYC, Intel Xeon).", "rev-vdW-DF2 force constants of an adsorbate by finite differences in our DFT code, 2 runs (106 atoms): 562 to 658 s each on 16 vCPUs (AMD EPYC).", "rev-vdW-DF2 relaxation with a molecule's height held in our DFT code, with the learned potential PET-MAD choosing the steps (106 atoms): 272 s on 16 vCPUs (AMD EPYC)."]}